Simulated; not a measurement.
{"material": "amorphous In₄₆Sn₂₉Ga₂₅ oxide", "family": "amorphous oxide semiconductors", "design": {"base": "In", "second": "Sn", "second_percent": 29, "third": "Ga", "third_percent": 25, "fourth": null, "fourth_percent": 0}, "nominal_atomic_percent": {"Ga": 9.45, "In": 17.39, "O": 62.19, "Sn": 10.96}, "method": "The learned potential PET-MAD-S 1.6 cooled 6 melts of about 100 atoms (starting temperature 3500 to 4200 K) at 83 to 230 K/ps, with its pressure corrected to DFT's, to 45% of their starting temperature, and then to 300 K in a few ps. r²SCAN+rVV10 then relaxed each glass's atoms and volume at 0 K. Springs kept the hot anions from pairing. So fast a quench leaves more disorder than a real glass has, and the composition may really crystallise or unmix. VASP then calculated the cells in r²SCAN+rVV10 at one k-point, without spin. A cell counts as relaxed if no force is over 0.15 eV/Å. A learned potential proposes how the ions follow a strain or a field, and directions in which it slides are pinned. That can leave one cell's modulus a fifth too high. The moduli are Voigt's averages, an upper bound. Neighbours are counted within 1.32 times the cation's usual distance to its three nearest anions, and their means are over the cations. The mean bond length averages each kind of bond's median. The formation energy is from the elements' crystals and molecules, whose runs had their own cutoff and k-meshes, with no correction. The electrons' responses are plain r²SCAN's. ε∞ is from our DFT code, by perturbation theory on a 3×3×3 mesh, with the cells as VASP had relaxed them. The ions' part of κ is VASP's, with Born charges from a finite field at one k-point. The spectrum is VASP's, of independent electrons on a 3×3×3 mesh, with the empty bands raised by HSE06's shift. Tauc's line is fitted where α is 30,000 to 200,000 per cm, and no gap is given where it ends well below the cells' lowest transitions. The index is at 633 nm, from our DFT code's ε∞, with that spectrum's dispersion.", "check_against_measurements": {"summary": "Against measurements on dense films and bulk glasses of oxides and oxynitrides, this method's mean error, and its root-mean-square error in a change, were: density 1% low and 5% (45 cases); Young's modulus 18% low and 21% (29 cases); index 1% high and 3% (34 cases); dielectric constant κ 3% low and 37% (76 cases); Tauc gap 13% low and 23% (31 cases, and 1 with no value). Over amorphous materials of all sorts, they were 1% high and 2% for 50 bond lengths, and 1% high and 13% for 53 coordination numbers. No formation energy or thermal conductivity was compared. Those cases had ε∞ from VASP's finite field at one k-point, so the index and κ with our DFT code's ε∞ haven't been compared with measurements.", "properties": {"density": {"bar": "met", "least_change_taken_as_resolved": "12%"}, "Young's modulus": {"bar": "missed, with an error in a change of 21% (23% among films), against a bar of 11% and 64% for predicting no change", "least_change_taken_as_resolved": "26%"}, "refractive index": {"bar": "missed, with an error in a change of 4.1% among films, against a bar of 3.5% and 19% for predicting no change", "least_change_taken_as_resolved": "7%"}, "dielectric constant κ": {"bar": "missed, with an error in a change of 37% (45% among films), against a bar of 15% and 90% for predicting no change", "least_change_taken_as_resolved": "57%"}, "mean bond length": {"bar": "missed, with an error in a change of 2.7% among films, against a bar of 2% and 22% for predicting no change", "least_change_taken_as_resolved": "4%"}, "mean coordination number": {"bar": "missed, with an error in a change of 13% (15% among films), against a bar of 10% and 69% for predicting no change", "least_change_taken_as_resolved": "17%"}}}, "density_g_per_cm3": {"mean": 6.451, "standard_error": 0.06, "cells": 6}, "youngs_modulus_gpa": {"mean": 114.879, "standard_error": 4.578, "cells": 6}, "refractive_index": {"mean": 2.109, "standard_error": 0.012, "cells": 4}, "static_dielectric_constant": {"mean": 14.207, "standard_error": 0.6, "cells": 4}, "mean_coordination": {"mean": 5.491, "standard_error": 0.035, "cells": 6}, "mean_bond_length_angstrom": {"mean": 2.075, "standard_error": 0.001, "cells": 6}, "formation_energy_ev_per_atom": {"mean": -1.826, "standard_error": 0.007, "cells": 6}, "reuss_lower_bound_on_youngs_modulus_gpa": 105.558, "neighbours": {"Ga": {"O": {"number": 4.702, "median_distance_angstrom": 1.906}}, "In": {"O": {"number": 5.743, "median_distance_angstrom": 2.16}}, "O": {"Ga": {"number": 0.715, "median_distance_angstrom": 1.906}, "In": {"number": 1.608, "median_distance_angstrom": 2.16}, "Sn": {"number": 1.016, "median_distance_angstrom": 2.06}}, "Sn": {"O": {"number": 5.773, "median_distance_angstrom": 2.06}}}, "notes_on_the_results": {"remarks": ["1 of the 6 melts showed Bragg peaks at first, and ended amorphous only when cooled again, faster.", "HSE06's highest filled and lowest empty levels at Γ, which may be a defect's, lie 2.43, 2.46, 2.19, 2.40 eV apart in the cells. It puts the six levels on each side of the gap 1.11 eV further apart, on average, than r²SCAN does.", "No Tauc gap is given, since the fitted line ends below the cells' lowest transitions.", "The cells' own indices are 2.081, 2.103, 2.138, 2.115, and those cells' mean density is 6.430 g/cm³."]}, "run_times": ["r²SCAN response to a field in our DFT code, 4 runs (98 to 103 atoms): 29 to 32 s each on one H100."]}